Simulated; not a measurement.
{"formula": "Li3CuNp2Se6", "space_group": "C2/m", "property": "Mössbauer parameters", "of": {"nucleus": "237Np"}, "method": {"name": "r²SCAN", "program": "dft", "known_error": "In our tests its isomer shifts missed 6 measured ones by 6 mm/s on average, of a range of 92."}, "notes": ["The parameters are for atoms at rest. They are calculated with harder PAW data than usual. Velocities are for the γ ray of 59.54 keV. The coupling is eQVzz, for the ground level's tabulated quadrupole moment Q of +3886 mb (Stone, IAEA, INDC(NDS)-0833, 2021).", "The isomer shift is against NpAl₂, from the density at the nucleus by a straight line that is fitted to the measured shifts of 6 sites. So few sites, of which only one is in a metal, make the known error itself unsure. The one of Np(VI) was missed by 16 mm/s when it was left out of the fit. We haven't compared this nucleus's calculated couplings with measured ones.", "Spin–orbit coupling is left out, which can move the gradients at and beside Np. In our tests it moved some heavy elements' by next to nothing, and Bi's in Bi₂Se₃ by over half.", "The gradients are those of the magnetic state, whose order, uneven filling of the orbitals or slight distortion can give a site a gradient or an asymmetry that the structure's symmetry forbids.", "The remaining notes are on the crystal's structure and ground state.", "A partly filled 5f shell has several states in r²SCAN, and a calculation can end in one that is up to 0.1 eV per atom above the lowest, with another gap and another ranking of the magnetic orders.", "The ground state's moments on neptunium are the spins alone, without the orbital moments that spin–orbit coupling brings. The real moments on neptunium, and their order, may be quite different, or they may vanish.", "r²SCAN puts the filled 5f levels of neptunium too high and the empty ones too low, so the real gap may be much wider than r²SCAN's.", "r²SCAN can choose the wrong magnetic order, or give one to a crystal that really has none."], "structure": {"cell": {"a": 6.896, "b": 11.956, "c": 6.861, "beta": 109.52}, "sites": [["Li", "2a", 0, 0, 0], ["Li", "4g", 0, 0.3326, 0], ["Cu", "2d", 0, 0.5, 0.5], ["Np", "4h", 0, 0.1666, 0.5], ["Se", "4i", 0.2549, 0, 0.7493], ["Se", "8j", 0.2469, 0.3359, 0.7493]], "relaxed_in": "r²SCAN", "starting_structure": "a calculated one from the Alexandria database"}, "values": {"sites": {"Np": {"isomer_shift_mm_per_s": 0, "quadrupole_coupling_mm_per_s": null}}}, "ground_state": {"method": "r²SCAN", "program": "dft", "energy_above_hull_meV_per_atom": 59, "magnetic_order": "antiferromagnetic"}, "notes_on_the_results": {"notes": ["At Np the calculation gives a quadrupole coupling eQVzz of +3.16 mm/s, from Vzz = +1.62 at 54° to its shortest bond (to Se) and η = 0.06, with Vzz in 10²¹ V/m².", "No quadrupole coupling is given as a value, since the f shell may be partly filled, and this calculation can't be relied on for which of its orbitals are filled.", "No hyperfine field is given, since at Np it usually comes mostly from the 5f electrons' orbital moment, which needs spin–orbit coupling."]}, "run_times": {"this_property": ["r²SCAN single point with electric field gradients (24 atoms, 80 k-points, spin-polarised, 800 eV cutoff): 3.3 min on 16 vCPUs (Intel Xeon)."]}}